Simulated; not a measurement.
{"material": "amorphous SiO₂/largely crystalline HfO₂ with an oxide layer of 50% Nd and 50% W", "family": "dipole layers between amorphous silica and largely crystalline hafnia", "design": {"dopant": "W", "codopant": "Nd", "share": 50}, "added_cations_1e14_per_cm2": {"Nd": 3.63, "W": 3.63}, "method": "Learned potentials made this structure. NEP89 quenched the two films, and PET-MAD relaxed them, and then, with every mass set to 25 u, melted the middle of the stack at 5000 K, held it at 3200 K for 4.5 ps, cooled it to 1400 K in 9 ps and then to 100 K, and relaxed it. r²SCAN in our DFT code at 500 eV (PAW, Γ point, dipole correction) then relaxed it for up to 12 steps, towards 0.12 eV/Å. Atoms tagged 0 stayed where the potentials put them, and those tagged 2 moved as one body. The undoped stacks' and crystalline oxides' values were calculated beforehand in our DFT code, with the same PAW files. A threshold shift is the vacuum step of a blank, which is the same stack with a layer of HfO₂, less this stack's. The learned potential is poor for open 4f shells, so it melted La in place of Nd, and only the DFT relaxation tells the two apart. There Nd is trivalent, with its 4f electrons held in the core, so their levels are left out of the gap.", "check_against_measurements": "This method missed its check: for six elements, differences between mean shifts were 0.32 V off, where 0.25 was allowed and predicting no change gives 0.44. That supports a large change's direction, and not its size. The other quantities are unchecked. No measured shift was compared for Nd. No measured shift was compared for W.", "limits": "There is no silicon channel, gate metal or fixed charge, and the layer was put at the interface by hand. The potentials have no explicit long-range electrostatics. PET-MAD's energies favour large dipoles more than r²SCAN's do, so it probably exaggerates differences between layers. The slab's free faces can set its gap. The melt's height is fixed by an assumed volume for each oxide, which the added thickness mostly repeats.", "note": "This is one small glass. Its step scatters from glass to glass by 0.6 to 1.2 V, depending on the layer, so only the mean of many is a prediction. A state's shares are as our DFT code divides it among the atoms, and another division would give other shares.", "caution": "Some of these results are doubtful; see the notes after them.", "zero_of_the_shifts": "The blank only adds HfO₂ to HfO₂, which should shift nothing, yet its vacuum step lies 0.26 ± 0.05 V from that of the stack with no layer, for an unknown cause. So the zero of these shifts is unsure by about that much, and those from the blank were mostly more negative than the measured ones.", "threshold_shift_of_all_cells_V": {"mean": -0.322, "standard_error": 0.081, "cells": 128, "mean_from_the_stack_with_no_layer": -0.058}, "r2SCAN": {"vacuum_step_hafnia_less_silica_eV": -0.875, "slab_gap_eV": 3.382, "highest_filled_state_shares": {"Si": 0.0, "O": 0.94, "Hf": 0.06, "Nd": 0.0, "W": 0.0}, "lowest_empty_state_shares": {"Si": 0.02, "O": 0.38, "Hf": 0.03, "Nd": 0.0, "W": 0.57}, "threshold_shift_V": -0.819, "largest_force_left_eV_per_angstrom": 0.057, "dopants": {"Nd": {"effective_coordination_number": 5.19, "oxygen_bond_angstrom": 2.344, "share_of_its_oxygens_on_Si": 0.47, "share_of_its_oxygens_on_Hf": 0.21}, "W": {"effective_coordination_number": 4.59, "oxygen_bond_angstrom": 1.838, "share_of_its_oxygens_on_Si": 0.35, "share_of_its_oxygens_on_Hf": 0.3}}, "Si_O_Si_bridges": 41, "oxygens_on_one_Si": 14, "O_O_bonds": 0}, "structure_from_the_learned_potentials": {"cell_angstrom": [10.5, 10.5, 30.0], "elements": "Si O O O O O Si O O O O O Si Si O Si O O O Si O O O Si O Si Si Si O O Si Si O Si Si Si O O O Si Si O Si O O Si O O O O O Si O Si O O O O Si O Si O Si O O O O O O O O O O O O O O O Hf Hf O O O O O Hf Hf Hf Hf O O O O O O O Hf O Hf Hf O Hf O Hf Hf O O O O O Hf O O O O O O Hf O O O Hf O O Hf Hf O Hf O O Hf O Hf Hf O Hf O O O O O O Hf Hf O O O Nd W O O O O O O O Nd Nd O O O O O W Nd O W W O O", "tags": "11011111001111111000010010000111011000100000100000101010101000101110011111122212122121211121221121222221222111211212211212111112221221221112221111111111111111111111111111", "positions_angstrom": [[9.474, 1.491, 11.617], [10.155, 1.991, 17.354], [5.498, 1.942, 7.723], [4.442, 8.073, 12.772], [8.133, 7.65, 11.256], [3.519, 7.371, 10.231], [2.403, 6.556, 9.383], [3.265, 9.974, 14.461], [8.62, 5.064, 6.624], [3.021, 6.167, 7.93], [2.225, 1.36, 11.85], [6.505, 4.02, 13.154], [7.082, 7.143, 10.195], [5.145, 3.185, 13.597], [1.917, 5.293, 10.27], [9.735, 0.493, 17.16], [5.852, 6.507, 11.16], [2.45, 4.68, 5.72], [6.457, 4.384, 7.952], [3.416, 8.642, 6.184], [3.221, 0.674, 7.363], [7.898, 6.035, 9.28], [1.993, 8.897, 6.98], [6.089, 3.212, 6.901], [1.817, 5.316, 17.348], [8.752, 9.887, 7.246], [2.376, 6.126, 6.415], [6.188, 8.374, 7.735], [5.011, 3.895, 5.898], [3.906, 1.545, 9.832], [2.003, 5.175, 11.92], [3.79, 1.38, 11.452], [9.232, 0.253, 5.946], [8.058, 3.404, 13.212], [1.497, 2.226, 13.016], [0.744, 7.982, 7.507], [3.233, 3.182, 7.716], [9.786, 8.64, 7.418], [1.092, 7.549, 9.07], [7.53, 5.58, 7.739], [8.826, 3.444, 6.525], [0.48, 1.343, 7.563], [0.002, 1.269, 6.004], [3.533, 9.895, 5.154], [8.916, 4.77, 13.169], [3.462, 3.5, 6.117], [7.404, 2.807, 6.053], [4.726, 8.61, 7.118], [8.807, 0.345, 8.565], [3.287, 2.171, 5.21], [4.144, 4.028, 14.476], [3.953, 1.818, 8.265], [9.303, 10.422, 11.69], [2.821, 0.724, 5.757], [10.425, 2.049, 12.812], [9.991, 2.781, 5.597], [4.553, 2.586, 12.196], [9.069, 2.975, 8.067], [4.325, 6.96, 11.591], [6.768, 6.92, 7.317], [9.789, 1.638, 8.624], [0.836, 6.633, 6.577], [3.429, 9.417, 12.914], [7.237, 9.408, 7.071], [4.319, 10.454, 11.99], [1.892, 3.732, 12.559], [10.156, 1.895, 10.16], [3.229, 7.18, 5.503], [1.272, 0.677, 5.243], [8.204, 2.596, 14.63], [1.374, 7.367, 15.065], [6.315, 8.323, 9.347], [1.062, 8.959, 21.034], [9.08, 4.019, 19.145], [6.927, 7.427, 20.306], [10.14, 5.421, 24.797], [2.083, 5.427, 24.836], [7.651, 3.679, 23.028], [10.364, 0.216, 20.692], [0.935, 0.172, 24.417], [8.945, 9.134, 21.098], [10.177, 3.671, 22.839], [2.084, 8.92, 24.836], [3.943, 0.209, 19.133], [4.885, 5.433, 24.778], [8.021, 8.803, 19.279], [3.515, 8.926, 23.302], [10.282, 3.515, 20.687], [2.373, 5.15, 19.223], [4.328, 7.895, 18.989], [4.886, 1.932, 24.78], [6.365, 9.948, 19.4], [10.177, 7.173, 22.84], [4.926, 7.178, 22.819], [9.51, 7.606, 13.501], [3.679, 1.844, 21.144], [8.768, 5.429, 23.324], [9.07, 5.457, 21.289], [8.768, 1.929, 23.324], [0.935, 7.174, 24.418], [7.653, 7.181, 23.028], [6.176, 0.181, 24.411], [4.885, 8.93, 24.776], [5.03, 7.067, 20.684], [0.937, 3.672, 24.419], [2.397, 0.173, 23.018], [4.925, 3.676, 22.823], [3.011, 9.553, 17.032], [1.357, 0.104, 19.157], [3.734, 5.496, 21.062], [6.178, 3.68, 24.411], [3.719, 3.539, 19.174], [6.885, 8.199, 17.596], [7.325, 5.431, 24.841], [9.105, 1.84, 21.176], [2.4, 3.676, 23.021], [10.14, 8.929, 24.796], [2.432, 1.852, 19.344], [6.985, 2.806, 17.048], [2.087, 1.922, 24.836], [1.851, 1.651, 14.498], [6.178, 7.18, 24.408], [1.019, 5.252, 20.787], [1.092, 1.879, 20.902], [2.552, 9.01, 19.588], [7.949, 5.592, 19.613], [9.344, 6.074, 15.628], [3.516, 1.925, 23.304], [7.328, 1.932, 24.846], [7.649, 0.182, 23.03], [4.99, 3.576, 20.714], [7.325, 8.932, 24.842], [3.516, 5.428, 23.304], [5.211, 0.405, 20.732], [2.397, 7.176, 23.017], [8.767, 8.931, 23.322], [9.341, 7.149, 19.225], [3.917, 8.925, 21.196], [6.118, 5.134, 20.276], [4.924, 0.179, 22.823], [10.145, 1.923, 24.792], [10.176, 0.169, 22.837], [0.158, 7.096, 20.765], [5.092, 9.393, 17.663], [6.232, 5.947, 15.201], [0.972, 4.75, 14.835], [7.489, 5.695, 17.648], [10.203, 4.171, 16.978], [7.003, 1.609, 15.839], [5.803, 0.381, 16.546], [0.508, 10.302, 16.27], [1.169, 3.476, 19.03], [1.762, 7.183, 19.385], [2.603, 1.6, 17.036], [8.417, 0.38, 16.195], [6.214, 2.063, 20.581], [3.164, 5.742, 15.548], [7.476, 6.529, 13.305], [0.885, 6.18, 12.486], [3.52, 5.724, 12.265], [8.151, 2.406, 11.918], [4.716, 5.577, 17.521], [9.366, 10.248, 18.596], [6.055, 6.534, 16.855], [10.426, 8.508, 11.558], [2.01, 9.021, 12.317], [2.24, 0.295, 15.898], [0.125, 6.326, 14.401], [5.721, 1.923, 14.485], [4.877, 7.912, 16.251]]}, "structure_after_r2SCAN": {"cell_angstrom": [10.5, 10.5, 30.0], "elements": "Si O O O O O Si O O O O O Si Si O Si O O O Si O O O Si O Si Si Si O O Si Si O Si Si Si O O O Si Si O Si O O Si O O O O O Si O Si O O O O Si O Si O Si O O O O O O O O O O O O O O O Hf Hf O O O O O Hf Hf Hf Hf O O O O O O O Hf O Hf Hf O Hf O Hf Hf O O O O O Hf O O O O O O Hf O O O Hf O O Hf Hf O Hf O O Hf O Hf Hf O Hf O O O O O O Hf Hf O O O Nd W O O O O O O O Nd Nd O O O O O W Nd O W W O O", "tags": "11011111001111111000010010000111011000100000100000101010101000101110011111122212122121211121221121222221222111211212211212111112221221221112221111111111111111111111111111", "positions_angstrom": [[9.67, 1.422, 11.593], [10.471, 2.0, 17.198], [5.498, 1.942, 7.723], [4.514, 8.02, 12.752], [8.271, 7.667, 11.179], [3.606, 7.35, 10.2], [2.443, 6.563, 9.382], [3.465, 9.975, 14.38], [8.62, 5.064, 6.624], [3.021, 6.167, 7.93], [2.431, 1.308, 11.894], [6.758, 4.002, 13.057], [7.169, 7.18, 10.161], [5.377, 3.189, 13.516], [1.983, 5.269, 10.223], [10.018, 0.519, 17.032], [5.973, 6.516, 11.147], [2.45, 4.68, 5.72], [6.457, 4.384, 7.952], [3.416, 8.642, 6.184], [3.221, 0.674, 7.363], [7.941, 6.036, 9.258], [1.993, 8.897, 6.98], [6.089, 3.212, 6.901], [2.236, 5.356, 17.206], [8.752, 9.887, 7.246], [2.376, 6.126, 6.415], [6.188, 8.374, 7.735], [5.011, 3.895, 5.898], [3.968, 1.529, 9.82], [2.119, 5.14, 11.865], [3.973, 1.343, 11.437], [9.232, 0.253, 5.946], [8.296, 3.346, 13.166], [1.676, 2.196, 13.012], [0.744, 7.982, 7.507], [3.233, 3.182, 7.716], [9.786, 8.64, 7.418], [1.122, 7.561, 9.085], [7.53, 5.58, 7.739], [8.826, 3.444, 6.525], [0.48, 1.343, 7.563], [0.002, 1.269, 6.004], [3.533, 9.895, 5.154], [9.195, 4.685, 13.118], [3.462, 3.5, 6.117], [7.404, 2.807, 6.053], [4.726, 8.61, 7.118], [8.807, 0.345, 8.565], [3.287, 2.171, 5.21], [4.392, 4.087, 14.347], [3.953, 1.818, 8.265], [9.522, 10.355, 11.61], [2.821, 0.724, 5.757], [10.61, 1.952, 12.807], [9.991, 2.781, 5.597], [4.78, 2.548, 12.131], [9.069, 2.975, 8.067], [4.424, 6.931, 11.556], [6.768, 6.92, 7.317], [9.789, 1.638, 8.624], [0.836, 6.633, 6.577], [3.557, 9.398, 12.838], [7.237, 9.408, 7.071], [4.496, 10.39, 11.91], [2.003, 3.683, 12.453], [10.268, 1.889, 10.126], [3.229, 7.18, 5.503], [1.272, 0.677, 5.243], [8.439, 2.582, 14.595], [1.652, 7.421, 14.969], [6.361, 8.343, 9.343], [1.423, 8.974, 20.887], [9.513, 4.101, 18.935], [7.307, 7.445, 20.153], [10.533, 5.446, 24.636], [2.476, 5.452, 24.676], [8.044, 3.704, 22.868], [10.721, 0.246, 20.534], [1.328, 0.197, 24.256], [9.308, 9.149, 20.933], [10.57, 3.696, 22.679], [2.477, 8.946, 24.676], [4.296, 0.213, 18.987], [5.277, 5.458, 24.618], [8.37, 8.82, 19.109], [3.908, 8.951, 23.141], [10.663, 3.557, 20.514], [2.776, 5.187, 19.085], [4.662, 7.848, 18.856], [5.279, 1.958, 24.619], [6.702, 9.94, 19.248], [10.57, 7.198, 22.68], [5.319, 7.203, 22.659], [9.657, 7.52, 13.503], [4.061, 1.868, 20.993], [9.161, 5.454, 23.164], [9.442, 5.473, 21.119], [9.16, 1.954, 23.163], [1.328, 7.199, 24.258], [8.046, 7.206, 22.868], [6.569, 0.206, 24.251], [5.278, 8.956, 24.615], [5.418, 7.085, 20.544], [1.329, 3.698, 24.258], [2.79, 0.198, 22.858], [5.318, 3.701, 22.663], [3.244, 9.519, 16.985], [1.708, 0.135, 19.038], [4.114, 5.519, 20.903], [6.57, 3.705, 24.251], [4.106, 3.555, 19.031], [7.184, 8.208, 17.434], [7.718, 5.456, 24.68], [9.484, 1.883, 21.014], [2.792, 3.701, 22.861], [10.533, 8.954, 24.635], [2.814, 1.873, 19.202], [7.141, 2.743, 17.009], [2.48, 1.948, 24.676], [2.055, 1.685, 14.503], [6.57, 7.206, 24.248], [1.406, 5.285, 20.638], [1.464, 1.919, 20.745], [2.887, 9.018, 19.437], [8.323, 5.613, 19.429], [9.754, 6.04, 15.738], [3.909, 1.951, 23.144], [7.72, 1.957, 24.686], [8.042, 0.208, 22.869], [5.388, 3.589, 20.553], [7.718, 8.957, 24.682], [3.908, 5.453, 23.143], [5.57, 0.416, 20.571], [2.789, 7.201, 22.856], [9.16, 8.957, 23.162], [9.688, 7.178, 19.047], [4.293, 8.948, 21.039], [6.509, 5.155, 20.147], [5.317, 0.204, 22.662], [10.538, 1.948, 24.632], [10.568, 0.194, 22.677], [0.506, 7.121, 20.592], [5.389, 9.376, 17.528], [6.563, 6.059, 14.998], [1.32, 4.79, 14.716], [7.736, 5.698, 17.51], [10.75, 4.152, 16.87], [7.231, 1.598, 15.765], [6.029, 0.32, 16.358], [0.771, 10.269, 16.178], [1.568, 3.514, 18.871], [2.085, 7.204, 19.214], [2.936, 1.591, 16.948], [8.666, 0.382, 16.125], [6.585, 2.066, 20.403], [3.48, 5.844, 15.399], [7.716, 6.366, 13.086], [1.045, 6.192, 12.434], [3.649, 5.662, 12.187], [8.341, 2.32, 11.901], [5.021, 5.552, 17.282], [9.707, 10.282, 18.48], [6.357, 6.556, 16.681], [10.565, 8.429, 11.589], [2.132, 9.025, 12.25], [2.506, 0.275, 15.842], [0.386, 6.343, 14.397], [5.951, 1.944, 14.41], [5.109, 7.904, 16.125]]}, "notes_on_the_results": {"known_limit": "Where our DFT code holds a lanthanide's 4f shell in the core, it uses pslibrary's PAW files with an added f projector. That projector was set by agreement with VASP, so a repeat in VASP isn't wholly independent. "}, "run_times": ["melt and quench of 2 cells with the learned potential PET-MAD, 64 runs (170 atoms): 2,180 to 5,684 s each on 4 vCPUs (AMD EPYC, Intel Xeon).", "r²SCAN relaxation in our DFT code, 128 runs (170 atoms): 143 to 1,262 s each on 16 vCPUs (AMD EPYC, Intel Xeon).", "HSE06 single point in our DFT code, 4 runs (170 atoms): 430 to 771 s each on 16 vCPUs (AMD EPYC, Intel Xeon)."]}